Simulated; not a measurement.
{"formula": "Ba3LaTi4O12", "space_group": "P4/mmm", "property": "electric field gradients and quadrupole couplings", "method": {"name": "r²SCAN+U (U = 1.4 eV on Ti)", "program": "dft", "known_error": "In our tests on 74 crystals, none a known magnet or with a U, 83 quadrupole couplings lay typically 10% from the measured ones, but small ones can be far off, and in four salts with nearly degenerate d orbitals Fe's Mössbauer splittings were mostly 1.6 to 3 times too large."}, "notes": ["The gradients are for atoms at rest. Vzz is the tensor's principal value of largest size. A coupling is the size of eQVzz/h, for the isotope's tabulated quadrupole moment Q (Stone, IAEA, INDC(NDS)-0833, 2021). A site's number counts its element's sites in the structure's order.", "The gradients are those of the magnetic state, whose order, uneven filling of the orbitals or slight distortion can give a site a gradient or an asymmetry that the structure's symmetry forbids. Where it makes a site's atoms differ, the largest is given. An NQR line leaves out the hyperfine field of that order, which would split it.", "The remaining notes are on the crystal's structure and ground state.", "r²SCAN+U can choose the wrong magnetic order, or give one to a crystal that really has none."], "caution": "The crystal's structure or ground state is in some doubt; see the notes after the results.", "values": {"sites": {"Ba1": {"Vzz_1e21_V_per_m2": 3.57, "asymmetry": 0.0, "isotope": "137Ba", "quadrupole_coupling_size_MHz": 20.3, "highest_NQR_line_MHz": 10.2}, "Ba2": {"Vzz_1e21_V_per_m2": 1.62, "asymmetry": 0.0, "isotope": "137Ba", "quadrupole_coupling_size_MHz": 9.22, "highest_NQR_line_MHz": 4.61}, "Ba3": {"Vzz_1e21_V_per_m2": -1.16, "asymmetry": 0.0, "isotope": "137Ba", "quadrupole_coupling_size_MHz": 6.61, "highest_NQR_line_MHz": 3.3}, "La": {"Vzz_1e21_V_per_m2": -3.2, "asymmetry": 0.0, "Vzz_axis": "along c", "isotope": "139La", "quadrupole_coupling_size_MHz": 15.9, "highest_NQR_line_MHz": 3.42}, "Ti": {"Vzz_1e21_V_per_m2": 0.79, "asymmetry": 0.28, "isotope": "49Ti", "quadrupole_coupling_size_MHz": 4.7, "highest_NQR_line_MHz": 0.999}, "O1": {"Vzz_1e21_V_per_m2": -2.55, "asymmetry": 0.22, "isotope": "17O", "quadrupole_coupling_size_MHz": 1.58, "highest_NQR_line_MHz": 0.47}, "O2": {"Vzz_1e21_V_per_m2": 2.08, "asymmetry": 0.31, "isotope": "17O", "quadrupole_coupling_size_MHz": 1.29, "highest_NQR_line_MHz": 0.38}, "O3": {"Vzz_1e21_V_per_m2": -2.15, "asymmetry": 0.77, "isotope": "17O", "quadrupole_coupling_size_MHz": 1.33, "highest_NQR_line_MHz": 0.366}}}, "structure": {"cell": {"a": 5.64, "c": 7.946}, "sites": [["Ba", "1a", 0, 0, 0], ["Ba", "1b", 0, 0, 0.5], ["Ba", "1c", 0.5, 0.5, 0], ["La", "1d", 0.5, 0.5, 0.5], ["Ti", "4i", 0, 0.5, 0.2516], ["O", "2e", 0, 0.5, 0.5], ["O", "2f", 0, 0.5, 0], ["O", "8r", 0.2555, 0.2555, 0.259]], "relaxed_in": "r²SCAN+U (U = 1.4 eV on Ti)", "starting_structure": "a guess, made by putting other elements into another crystal's structure, and relaxing or resizing it with learned potentials"}, "ground_state": {"method": "r²SCAN+U", "program": "dft", "energy_above_hull_meV_per_atom": 2, "magnetic_order": "ferromagnetic"}, "notes_on_the_results": {"notes": ["At Ba1, Ba2, Ba3, Ti, O1, O2 and O3, a coarser mesh of k-points may change the gradient by up to a quarter, or by 0.04 × 10²¹ V/m² where it is small.", "The remaining notes are on the crystal's structure and ground state.", "The electrons with a U may settle in several states, and this is the lowest that a search found in this cell.", "The ground state's Fermi level lies about 0.5 eV above a gap of about 2.4 eV, with 1 electron between them for every 20 atoms.", "The crystal comes out as a metal with its U, which suits insulators: a U favours moments, and an order of charges or orbitals that would open a gap can be missed."]}, "run_times": {"this_property": ["r²SCAN+U single point with electric field gradients, 2 runs (20 atoms, spin-polarised): 35 s (392 k-points) and 51 s (720 k-points) on 16 vCPUs (AMD EPYC)."]}}